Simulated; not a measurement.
{"formula": "Sr2HfNbO6", "space_group": "P4/mmm", "property": "magnetic ground state among collinear orders", "method": {"name": "r²SCAN", "program": "dft", "known_error": "On oxides and halides that come out as metals without a U in our tests, it told rightly whether a magnet has a net moment or is an antiferromagnet in 25 of 44, and gave moments to 32 of 38 that have no magnetic order. Its competing phases and elements may have used any of our builds. Put on one zero, their energies agreed within 0.13 meV per atom in nine of ten, but about one magnetic run in fifty ended in another state."}, "notes": ["The moments are spins alone, and a site's is that within a sphere whose radius is about 0.4 of its atom's shortest bond.", "The values with spin–orbit coupling rest on a further run, with no atom moved and the spins started along c. All the others leave it out.", "Without a U, r²SCAN can turn an insulating oxide or halide with moments into a metal.", "r²SCAN can give a metal moments that are too large, or that the real one lacks, and can choose the wrong order."], "caution": "Some of these results are doubtful; see the notes after them.", "values": {"magnetic_order": "antiferromagnetic", "kind_of_order_is_decided_in_this_method": true, "net_moment_μB_per_formula_unit": 0.0, "site_moments_μB": {"Nb": [0.3, -0.3]}, "with_spin_orbit": {"sizes_of_spin_moments_μB": {"Nb": 0.25}}, "without_it_on_the_same_k_points": {"sizes_of_spin_moments_μB": {"Nb": 0.25}}, "list_of_orders": [{"order": "the ground state's order (spins opposed in none of the Nb–Nb pairs at 4.07 Å and all at 8.20 Å)", "energy_meV_per_magnetic_atom": -11.8}, {"order": "parallel spins", "energy_meV_per_magnetic_atom": 0}, {"order": "parallel spins (0.3 μB on only half of the Nb)", "energy_meV_per_magnetic_atom": 4.2}, {"order": "spins opposed in half of the Nb–Nb pairs at 4.07 Å and none at 8.20 Å", "energy_meV_per_magnetic_atom": 17.4}]}, "structure": {"cell": {"a": 4.076, "c": 8.181}, "sites": [["Sr", "2g", 0, 0, 0.2525], ["Hf", "1c", 0.5, 0.5, 0], ["Nb", "1d", 0.5, 0.5, 0.5], ["O", "2e", 0, 0.5, 0.5], ["O", "2f", 0, 0.5, 0], ["O", "2h", 0.5, 0.5, 0.2526]], "relaxed_in": "r²SCAN", "starting_structure": "a calculated one from the Alexandria database"}, "ground_state": {"method": "r²SCAN", "program": "dft", "energy_above_hull_meV_per_atom": 42}, "notes_on_the_results": {"notes": ["By their coarse meshes of k-points, the list's energies can be several meV off.", "Spins are parallel out to 8.15 Å, and opposed in all of the Nb–Nb pairs at 8.18 Å and in none at 9.11 Å. The spins form alternating (001) layers, 8.2 Å apart. The pairs that O bridges at over 140° are Nb–O–Nb at 4.08 Å (180°), all parallel.", "This is the lowest state found from ten collinear starts. The list's distances and energies, per Nb, are from rougher runs with fewer k-points, on the structure relaxed from parallel spins. With the two compared states relaxed and with the full k-points, this state lies 17.1 meV per Nb below parallel spins. The list leaves out the state without moments, which lies at +31."]}}